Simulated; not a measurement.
{"property": "XPS core-level shifts at a defect", "host": "α-quartz SiO₂", "formula": "SiO2", "space_group": "P3_221", "defect": "Ge on a site of Si next to an interstitial Li", "symbol": "Ge_Si–Li_i(+1)", "charge": 1, "series": ["Core-level shifts of Li in α-quartz SiO₂", "Core-level shifts of Ge in α-quartz SiO₂", "Core-level shifts of the host's atoms around a guest on a site of Si next to an interstitial Li in α-quartz SiO₂"], "method": "Every value is calculated by DFT, and not measured, in the plane-wave PAW program VASP 6.6.1. The cell has 144 sites, on a lattice from r²SCAN in our DFT code, with one mean-value k-point, a cutoff of 410 eV, a finer grid for the density than usual and the PAW files Ge_d_GW, Li_GW, O and Si_GW. The start is the lowest state of this charge in an earlier search of many sites, shapes and spins, in r²SCAN and HSE06. Its relaxation is in the meta-GGA r²SCAN, as a closed shell. That state's bonds, charges and core levels are used to choose at most three atoms, within 5.5 Å of the defect. On that structure, r²SCAN, the screened hybrid HSE06 and the GGA PBEsol give each one's binding energy as the difference of two total energies (ΔSCF), without and with a whole core hole. Its electron leaves the cell, the valence electrons relax, and the atoms and the other core electrons are held. The hole has no spin, and there is no spin–orbit coupling. Such an energy holds a constant of the PAW file, so only its shift is given, from a reference in the same supercell. Our own code aligns each cell with the perfect one by its far atoms' core levels, and takes out the potential of a charged defect's images, as Kumagai and Oba's point charges (Phys. Rev. B 89, 195205) in the crystal's calculated static permittivity. Bader charges are from critic2, with the smooth valence density summed in the whole density's basins, so they can differ from all-electron ones. The warm-ups start from neutral atoms' density, which in a charged cell draws a harmless warning from VASP's mixer (BRMIX).", "definitions": "A positive shift is to a higher binding energy. It's that between two peaks of one sample, with one Fermi level, in the limit of few defects. A defect that moves the Fermi level also moves all the peaks together, which isn't counted. A charged defect's own potential is counted, with no screening by free carriers or by a nearby defect of the other sign. The initial-state part is from the Kohn–Sham core level in the ground state, and the screening part is the rest, which is negative where the electrons screen the hole better than at the reference. The final state is the one that an SCF with a closed shell reached, and there are no satellites, widths or intensities. Few atoms lie beside a dilute defect, so a shift doesn't show that its peak could be seen. A small v is a vacancy.", "lab_check": "This method missed its lab check, whose mark was a mean miss of 25%. On 36 shifts of a host's atom with one or two known bonds changed, r²SCAN's mean miss was 0.63 eV, or 56% of the measured shifts' mean size (59% in HSE06 and 52% in PBEsol). Of the 34 that were measured at 0.3 eV or more, it gave 33 the right sign and 1 almost no shift, but it gave the smaller shift of Si–H in silicon the wrong sign. All are lines of O, C, Si, Ge or As, so no metal's line was checked, and none was measured at a lone defect in a bulk crystal. They are of the same bond at a surface, at an interface or in a film, where its strain, screening and charge differ. Our shift was too large in 13 of the 14 where our defect was charged (mostly O–H), and too small in 15 of the 22 where it was neutral. On 6 shifts between two forms of a guest, mostly in heavily doped or implanted samples, r²SCAN's mean miss was 2.55 eV (89%), with every sign right. Most of that miss is from two shifts in SiO₂ between forms of opposite charge, which it made about 2.5 times too large.", "known_error": "In our tests in r²SCAN, a cell about twice as large moved 35 shifts at 16 charged defects by a mean 0.02 eV (1.5% of their mean size) and at most 0.08, and 12 shifts at 6 neutral ones by a mean 0.04 eV (6%) and at most 0.15, at a deep defect in silicon. A cutoff of 600 eV with harder PAW files for the light elements moved 20 shifts by a mean 0.01 eV (0.7%). Like atoms' core levels in the perfect cells differ by up to 0.04 eV, and mostly by under 0.01, so a shift of under 0.1 eV means little. Searching 61 defects again, with three times the random moves, found a lower state at 7 of their 183 stable charges (4%).", "lines": [{"line": "Li 1s", "atom": "Li1", "which": "the defect's own Li", "neighbours_in_r²SCAN": "4 O at 1.93 to 1.98 Å and 2 Si at 2.56 to 2.59 Å", "Bader_charge_in_r²SCAN_e": 0.87, "against": "the line of Li_i(+1) in the same crystal", "shift_eV": {"r²SCAN": -0.13, "HSE06": -0.13, "PBEsol": -0.13}, "agreement_between_methods": "The three methods agree on the sign. They span 0.00 eV, or 0% of their mean size.", "parts_in_r²SCAN_eV": {"initial_state": -0.1, "screening": -0.03}, "alignment_and_images_included_in_r²SCAN_eV": -0.04, "reference_sites_in_r²SCAN": [{"neighbours": "4 O at 1.95 to 1.98 Å and 2 Si at 2.55 to 2.60 Å", "Bader_charge_e": 0.87}]}, {"line": "Ge 2p", "atom": "Ge2", "which": "the defect's own Ge", "neighbours_in_r²SCAN": "4 O at 1.72 to 1.77 Å", "Bader_charge_in_r²SCAN_e": 2.58, "against": "the line of Ge_Si(0) in the same crystal", "shift_eV": {"r²SCAN": 0.98, "HSE06": 0.99, "PBEsol": 0.96}, "agreement_between_methods": "The three methods agree on the sign. They span 0.03 eV, or 3% of their mean size.", "parts_in_r²SCAN_eV": {"initial_state": 0.99, "screening": -0.01}, "alignment_and_images_included_in_r²SCAN_eV": 0.73, "reference_sites_in_r²SCAN": [{"neighbours": "4 O at 1.73 to 1.74 Å", "Bader_charge_e": 2.58}]}, {"line": "O 1s", "atom": "O6", "which": "the O whose bonds the defect changes most, or one of several such, which is on or near a site of its own, 1.8 Å from the nearest part of the defect", "neighbours_in_r²SCAN": "1 Si at 1.64 Å, 1 Ge at 1.77 Å and 1 Li at 1.93 Å", "Bader_charge_in_r²SCAN_e": -1.49, "against": "the line of O in the perfect crystal", "shift_eV": {"r²SCAN": 1.23, "HSE06": 1.27, "PBEsol": 1.22}, "agreement_between_methods": "The three methods agree on the sign. They span 0.05 eV, or 4% of their mean size.", "parts_in_r²SCAN_eV": {"initial_state": 1.63, "screening": -0.4}, "alignment_and_images_included_in_r²SCAN_eV": 0.72, "reference_sites_in_r²SCAN": [{"neighbours": "2 Si at 1.61 to 1.62 Å", "Bader_charge_e": -1.63}]}], "structure_in_r²SCAN": {"shape": "One Li lies between the sites, with 4 O at 1.93 to 1.98 Å and 2 Si at 2.56 to 2.59 Å. One Ge lies on a 4-fold site of Si, with 4 O at 1.72 to 1.77 Å. Those two atoms are 3.33 Å apart.", "largest_force_eV_per_Å": 0.03, "triplet_above_the_closed_shell_at_this_structure_and_k_point_eV": 6.55, "nearest_and_most_shifted_atoms": {"columns": "atom, x, y and z (Å from the defect's middle), Bader charge (e), and initial-state shift (eV; Ge 2p, Li 1s, O 1s and Si 2p) from its own site in the perfect crystal, or for one of the defect's own atoms from its reference", "rows": ["Li1 -0.729 1.165 0.936 +0.87 -0.10", "Ge2 0.730 -1.164 -0.936 +2.58 +0.99", "O3 2.339 -1.393 -1.503 -1.45 +1.05", "O4 0.135 -2.645 -0.285 -1.45 +1.05", "O5 -0.303 -0.519 -2.171 -1.45 +1.09", "O6 0.742 0.058 0.349 -1.49 +1.63", "O7 0.775 2.238 1.549 -1.64 +1.47", "O8 -2.259 0.482 1.967 -1.64 +1.51", "O9 -2.249 1.774 -0.181 -1.64 +1.50", "Si10 1.829 1.145 0.926 +3.25 +1.20", "Si11 -3.322 1.130 0.887 +3.25 +1.25", "Si12 -1.787 3.165 -0.927 +3.25 +1.00", "Si13 -1.802 -0.920 2.699 +3.25 +1.04", "O14 -0.302 2.872 -1.489 -1.63 +0.92", "O15 -0.332 -0.644 3.303 -1.63 +0.93", "Si16 3.230 -0.850 -2.752 +3.25 +0.62"]}, "references": {"Ge_Si(0)": "One Ge lies on a 4-fold site of Si, with 4 O at 1.73 to 1.74 Å.", "Li_i(+1)": "One Li lies between the sites, with 4 O at 1.95 to 1.98 Å and 2 Si at 2.55 to 2.60 Å."}, "primitive_cell_Å": ["4.9192 0.0000 0.0000", "-2.4596 4.2602 0.0000", "0.0000 0.0000 5.4160"], "supercell_matrix": [[-2, 1, 0], [-2, -3, 0], [2, 1, 2]], "nearest_image_Å": 13}, "run_times": ["r²SCAN relaxation in VASP, with core levels and a triplet's single point, 3 runs (144 to 145 atoms): 929 to 1,355 s each on 16 vCPUs (AMD EPYC, Intel Xeon).", "r²SCAN relaxation of the perfect cell in VASP, with core levels (144 atoms): 308 s on 16 vCPUs (AMD EPYC).", "r²SCAN single point in VASP, and its Bader charges in critic2, 4 runs (144 to 145 atoms): 343 to 454 s each on 16 vCPUs (AMD EPYC, Intel Xeon).", "r²SCAN single points without a core hole and with each, in VASP, from a semilocal warm-up, 4 runs (144 to 145 atoms): 367 to 832 s each on 16 vCPUs (AMD EPYC).", "HSE06 single point without a core hole, in VASP, from a semilocal warm-up, 4 runs (144 to 145 atoms): 564 to 730 s each on 16 vCPUs (AMD EPYC, Intel Xeon).", "HSE06 single point with a core hole, in VASP, from a semilocal warm-up, 6 runs (144 to 145 atoms): 532 to 984 s each on 16 vCPUs (AMD EPYC).", "PBEsol single points without a core hole and with each, in VASP, from a semilocal warm-up, 4 runs (144 to 145 atoms): 124 to 399 s each on 16 vCPUs (AMD EPYC).", "PBEsol single point without a core hole, in VASP, from a semilocal warm-up (144 atoms): 79 s on 16 vCPUs (Intel Xeon)."]}